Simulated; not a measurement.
{"formula": "Cu2ZnSiS4", "space_group": "Pmn2_1", "property": "relaxed structure and ground state", "method": {"name": "r²SCAN", "program": "VASP 6.6.1", "in_general": "The crystal is relaxed with density functional theory in VASP, a plane-wave PAW code, using r²SCAN, a meta-GGA functional, with spin. DFT starts from a learned potential's guess (PET-MAD or PET-OMat) where that lies near the starting structure, and from the starting structure too where the guess goes far. A few collinear magnetic orders are tried wherever a moment survives, and the relaxation keeps the starting symmetry unless such an order lowers it. All this is at 0 K, for perfectly ordered crystals, without zero-point energy, spin–orbit coupling, a Hubbard U or long-range dispersion forces. VASP gives the energies, forces and stresses, and our own optimiser moves the atoms and the cell, with the stress corrected for the finite cutoff."}, "structure": {"cell": {"a": 7.314, "b": 6.406, "c": 6.115}, "sites": [["Cu", "4b", 0.248, 0.1717, 0], ["Zn", "2a", 0, 0.3486, 0.4913], ["Si", "2a", 0, 0.6705, 0.9897], ["S", "2a", 0, 0.3555, 0.8746], ["S", "2a", 0, 0.6807, 0.3403], ["S", "4b", 0.237, 0.8339, 0.8713]], "relaxed_in": "r²SCAN", "starting_structure": "a measured one from the Crystallography Open Database", "before_relaxation": {"space_group": "Pmn2_1", "cell": {"a": 7.437, "b": 6.4, "c": 6.139}, "sites": [["Cu", "4b", 0.2474, 0.1743, 0], ["Zn", "2a", 0, 0.3475, 0.496], ["Si", "2a", 0, 0.6743, 0.9921], ["S", "2a", 0, 0.3611, 0.874], ["S", "2a", 0, 0.6784, 0.3411], ["S", "4b", 0.2373, 0.8276, 0.8783]]}}, "values": {"volume_Å3_per_atom": 17.91, "density_g_per_cm3": 4.04, "formation_energy_eV_per_atom": -0.682, "cohesive_energy_eV_per_atom": 3.89, "band_gap_eV": 1.79, "least_direct_gap_eV": 1.79, "magnetic_order": "none"}, "measured": ["Measured at an unlisted temperature: a = 7.437 Å, b = 6.400 Å and c = 6.139 Å (Rosmus and Aitken, Acta Crystallographica E, 2011; COD 2229829). The relaxed volume is 1.9% smaller. In the measured cell, the relaxed fractional coordinates put every atom within 0.05 Å of its measured place."], "notes_on_the_results": {"notes": ["Relaxed Cu₂ZnSiS₄: space group Pmn2_1, 16 atoms in the primitive cell, 17.91 Å³ per atom, 4.04 g/cm³", "Neighbours: Cu has 4 S (1 at 2.27, 2 at 2.29 and 1 at 2.30 Å) [CuS₄ tetrahedron, angles 106 to 113°]. Zn has 4 S (1 at 2.32, 1 at 2.34 and 2 at 2.37 Å) [ZnS₄ tetrahedron]. Si has 4 S (2 at 2.14 and 2 at 2.15 Å) [SiS₄ tetrahedron]. S1 has 1 Si at 2.14 Å, 2 Cu at 2.29 Å and 1 Zn at 2.34 Å. S2 has 1 Si at 2.14 Å, 2 Cu at 2.29 Å and 1 Zn at 2.32 Å. S3 has 1 Si at 2.15 Å, 2 Cu at 2.27 and 2.30 Å and 1 Zn at 2.37 Å. The shortest Cu–Zn distance is 3.58 Å, Cu–Cu 3.63 Å, Cu–Si 3.66 Å and Zn–Si 3.66 Å.", "Formation energy: −0.682 eV per atom, from fcc Cu (space group Fm-3m), hcp Zn (space group P6_3/mmc), Si (space group Fd-3m) and orthorhombic S₈ (space group Fddd).", "Magnetism: no moments survive from a start with parallel spins.", "Band gap (r²SCAN): 1.79 eV, direct, at Γ."]}, "run_times": {"this_calculation": ["VASP, r²SCAN single point, 2 runs (16 atoms): 3.3 min (3×3×3 k-mesh, spin-polarised, light settings) and 4.4 min (72 k-points) on 4 vCPUs (Intel Xeon).", "The learned potential PET-OMat, finite-difference Hessian to precondition DFT's relaxation (16 atoms): 9 s on 4 vCPUs (Intel Xeon).", "VASP, r²SCAN relaxation (16 atoms, 3×3×3 k-mesh, 2 steps): 1.8 min on 16 vCPUs (Intel Xeon).", "VASP, r²SCAN single point with band energies (16 atoms, 36 k-points, bands at 76 k-points): 3.6 min on 16 vCPUs (Intel Xeon).", "Together these used 2.0 vCPU-hours."]}}